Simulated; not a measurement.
{"formula": "Bi4VTe7", "space_group": "P-3m1", "property": "electric field gradients and quadrupole couplings", "method": {"name": "r²SCAN+rVV10", "program": "dft", "known_error": "In our tests on 74 crystals, none a known magnet or with a U, 83 quadrupole couplings lay typically 10% from the measured ones, but small ones can be far off, and in four salts with nearly degenerate d orbitals Fe's Mössbauer splittings were mostly 1.6 to 3 times too large."}, "notes": ["The gradients are for atoms at rest. Vzz is the tensor's principal value of largest size. A coupling is the size of eQVzz/h, for the isotope's tabulated quadrupole moment Q (Stone, IAEA, INDC(NDS)-0833, 2021, and for Bi arXiv:2503.19488). A site's number counts its element's sites in the structure's order. The gradients are calculated with harder PAW data than usual, which can change the gradients at elements other than Bi by about a tenth.", "Spin–orbit coupling is left out, which can move the gradients at and beside Bi and Te. In our tests it moved some heavy elements' by next to nothing, and Bi's in Bi₂Se₃ by over half.", "The gradients are those of the magnetic state, whose order, uneven filling of the orbitals or slight distortion can give a site a gradient or an asymmetry that the structure's symmetry forbids. Where it makes a site's atoms differ, the largest is given. An NQR line leaves out the hyperfine field of that order, which would split it.", "The remaining notes are on the crystal's structure and ground state.", "Without spin–orbit coupling, the gap in r²SCAN+rVV10 of a compound of Pb, Bi or Po can be far wider than the real one, as it is in PbTe and Bi₂Te₃.", "With spin–orbit coupling a gap in r²SCAN+rVV10 is usually too narrow, so it needn't be nearer the real one than the gap without.", "r²SCAN+rVV10 can choose the wrong magnetic order, or give one to a crystal that really has none."], "caution": "The crystal's structure or ground state is in some doubt; see the notes after the results.", "values": {"sites": {"Bi1": {"Vzz_1e21_V_per_m2": 2.13, "asymmetry": 0.0, "Vzz_axis": "along c", "isotope": "209Bi", "quadrupole_coupling_size_MHz": 21.7, "highest_NQR_line_MHz": 3.62}, "Bi2": {"Vzz_1e21_V_per_m2": 4.14, "asymmetry": 0.0, "Vzz_axis": "along c", "isotope": "209Bi", "quadrupole_coupling_size_MHz": 42.3, "highest_NQR_line_MHz": 7.05}, "V": {"Vzz_1e21_V_per_m2": 1.06, "asymmetry": 0.0, "isotope": "51V", "quadrupole_coupling_size_MHz": 1.33, "highest_NQR_line_MHz": 0.285}, "Te1": {"Vzz_1e21_V_per_m2": 12.7, "asymmetry": 0.0}, "Te2": {"Vzz_1e21_V_per_m2": -4.13, "asymmetry": 0.0}, "Te3": {"Vzz_1e21_V_per_m2": -2.29, "asymmetry": 0.0}, "Te4": {"Vzz_1e21_V_per_m2": 8.35, "asymmetry": 0.0}}}, "structure": {"cell": {"a": 4.337, "c": 24.311}, "sites": [["Bi", "2d", "1/3", "2/3", 0.1478], ["Bi", "2d", "1/3", "2/3", 0.4151], ["V", "1a", 0, 0, 0], ["Te", "1b", 0, 0, 0.5], ["Te", "2c", 0, 0, 0.2185], ["Te", "2d", "1/3", "2/3", 0.6564], ["Te", "2d", "1/3", "2/3", 0.9401]], "relaxed_in": "r²SCAN+rVV10", "starting_structure": "a calculated one from the Open Quantum Materials Database"}, "ground_state": {"method": "r²SCAN+rVV10", "program": "dft", "energy_above_hull_meV_per_atom": 23, "magnetic_order": "ferromagnetic", "kind_of_order_is_decided_in_this_method": false}, "notes_on_the_results": {"notes": ["By Löwdin's projections, Bi1's p orbital along the axis of Vzz holds 0.85 electrons, and the two across it 0.87 each on average; Bi2's p orbital along the axis of Vzz holds 0.86 electrons, and the two across it 0.88 each on average. These counts move charge from anions to cations, so they compare only between sites with like neighbours, and to about 0.03 electron. In our tests an imbalance of under 0.2 electron followed the gradient poorly.", "The remaining notes are on the crystal's structure and ground state.", "The magnetic order is undecided, since the lowest states are too close to rank with confidence."]}, "run_times": {"this_property": ["r²SCAN+rVV10 single point with electric field gradients (12 atoms, 162 k-points, spin-polarised, 800 eV cutoff): 62 s on 16 vCPUs (AMD EPYC).", "r²SCAN+rVV10 single point (12 atoms, 162 k-points, spin-polarised): 37 s on 16 vCPUs (AMD EPYC).", "Together these used 26 vCPU-minutes."]}}